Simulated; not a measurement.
{"formula": "Mg5NbRh6", "space_group": "Cmmm", "property": "orbital make-up of the electronic states", "method": {"name": "r²SCAN, with Löwdin's projections of the states", "program": "our DFT code", "known_error": "In our tests on 61 crystals, our DFT code and VASP agreed within 0.05 eV on a centre and 1 point on a share nine times in ten, but another choice of orbitals often changes a share by 10 to 60% of itself, and typically moves a centre by 0.1 eV, or by 0.3 for an early metal's d and 0.7 for a metal's p."}, "notes": ["Our DFT code projects the states on free atoms' orbitals, made orthogonal by Löwdin's method, and our own script averages over energy, so counts and shares are approximate.", "A shell's centre is the mean energy of the middle 80% of its filled states, over all its element's atoms, and its marks are the means around their 10% and 90% points. Its count includes its share of the bonds, so a formally empty shell has one too.", "Energies are from the Fermi level, and states are counted down to −12 eV, or −17 for Nb 4d. A shell may have gaps between its marks, so its centre is a mean and needn't be a level. Weight in a distant band can pull a mark far out, and the centre too.", "Densities of states are of both spins, and are converged to about 5%, except beside narrow peaks and in dips. Those at the Fermi level are averaged over about 0.1 eV, so beside a steep edge they take in its tail.", "The rest of the states lies in shells that aren't named, such as most elements' outer s, or in no orbital, as between the atoms. Most metals' empty p shells aren't projected on, so their neighbours' counts and shares take in part of that weight."], "structure": {"cell": {"a": 4.389, "b": 13.101, "c": 6.227}, "sites": [["Mg", "2a", 0, 0, 0], ["Mg", "4i", 0, 0.3331, 0], ["Mg", "4j", 0, 0.3292, 0.5], ["Nb", "2d", 0, 0, 0.5], ["Rh", "4l", 0, 0.5, 0.2567], ["Rh", "8n", 0, 0.1623, 0.2529]], "relaxed_in": "r²SCAN", "starting_structure": "a calculated one from the Alexandria database"}, "values": {"filled_shells": {"Nb 4d": {"electrons_per_atom": 4.0, "centre_eV": -3.3, "lower_mark_eV": -4.6, "upper_mark_eV": -1.1}, "Rh 4d": {"electrons_per_atom": 8.7, "centre_eV": -2.26, "lower_mark_eV": -3.9, "upper_mark_eV": -0.9}}, "states_at_the_fermi_level_per_eV_per_atom": 0.39, "mean_states_per_eV_per_atom_in_ranges_from_the_fermi_level": {"−1.5 to 0 eV": 1.03, "−0.3 to 0 eV": 0.42, "0 to 0.3 eV": 0.39, "0 to 1.5 eV": 0.35}, "shares_at_the_fermi_level_percent": {"Rh 4d": 53, "Nb 4d": 11, "the rest": 35}, "states_at_the_fermi_level_per_eV_per_atom_of_its_element": {"Nb 4d": 0.54, "Rh 4d": 0.42}}, "ground_state": {"method": "r²SCAN", "program": "our DFT code", "energy_above_hull_meV_per_atom": 0, "magnetic_order": "none"}, "notes_on_the_results": {"notes": ["Within 1.5 eV of the Fermi level the density of states, per eV and atom and averaged over about 0.1 eV, is highest (1.96) at −1.35 eV. It stays above half of that from −2.23 to −0.83 eV, which reaches beyond those 1.5 eV. Within 1.5 eV of the Fermi level it is lowest (0.18) at +0.55 eV."]}, "run_times": {"this_property": ["Our DFT code, r²SCAN single point with density of states (12 atoms, 486 k-points, 2,816-point k-mesh for the density of states): 35 s on 16 vCPUs (AMD EPYC)."]}}